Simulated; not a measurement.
{"film": "amorphous In₂O₃", "defect": "one added H", "series": "Added H atoms in amorphous In₂O₃, from site to site", "method": "Plane-wave PAW DFT in our DFT code, at the one k-point (¼, ¼, ¼) and at the film's own fixed lattice. r²SCAN found the structures, with the middle of a smooth cutoff at 330 eV in the searches and then at 540 eV. HSE06, DD-PBE0 and HISS are single points at those structures, at 510 eV. DD-PBE0 has 1/ε∞ = 0.243 of exact exchange, by the film's calculated ε∞, and HISS is a double range-separated hybrid. An even number of electrons was relaxed without spin, and then tested for a lower magnetic state in r²SCAN, but in the hybrids only at saddles with a narrow gap. \"HSE06, relaxed\" is no single point, but has each structure converged again in HSE06. At each charge DFT relaxed starting structures about the site, and for a full shell that stayed there a learned potential proposed more. The lowest form at the site was taken, which needn't be the lowest in the cell. Where hops were searched, it then settled, step by step, into any lower minimum that it reaches with its electrons kept, either over less than 0.2 eV or, if that minimum is no hop away, by a way no higher than its lowest hop. Values are for the settled form unless they say otherwise. H was searched throughout one sphere, of radius 3.5 Å about an O, so its forms lie at different places. At +1 it's a hydroxyl. At −1 it was searched as H⁻ on metal, and separately as a hydroxyl beside two electrons that metals trap within 4.2 Å of the H, and a level takes the lower of those in each method unless it says otherwise. That second search mostly began by drawing two metals together as the O between them made way. It had no learned potential, hops or settling, so how fast its form arises is unknown, and charge 0 wasn't started from it. A hop moves an O or H by over 1.5 Å to another site, or changes what an H is bonded to. It keeps any trapped electrons at every minimum and saddle on its way, and in r²SCAN has a barrier back of at least 0.15 eV. Its barrier is r²SCAN's highest saddle over the start, with no zero-point energy or correction for images. Where it has several, those within 0.1 eV of that one were tested too, and some lower ones, as where its prefactor is large. Its rate adds the waiting time over any of them that lengthens the wait by a quarter or more in some method. An untested one may still be the slowest. A rate is along that one way, and counts no time in any minimum but the start. A hop's end may fall further. A single hop may be undone, so these aren't the activation energies of diffusion. Climbing-image nudged elastic bands (NEBs) ran towards the likeliest neighbouring minima. A saddle was sought at each hump, and any that converged was relaxed down both sides, until saddles, or NEBs with no hump, joined the two ends, or a few rounds had run. The lowest hops found are given, with each sort of end in turn. Rates are from harmonic transition-state theory with quantum modes and no thermal expansion, times Skodje and Truhlar's tunnelling factor for a parabolic barrier. A prefactor is one saddle's rate divided by exp(−barrier/kT), so it includes the zero-point energy, which the barrier leaves out. Every method's rate has r²SCAN's prefactor, in which any other mode within 15 cm⁻¹ of zero counts as 15. The modes are the whole cell's, at the lower cutoff. Structures and charges are r²SCAN's. In, Ga and Zn count as bonded to O within 2.65, 2.35 and 2.5 Å, and to H within 2.45, 2.2 and 2.25. A bond to O is broken or made if it passes that by 0.15 Å on both sides. Coordinates are in Å from the O, the vacant site, the H or the middle of two H.", "film's_making": "The film is modelled by 7 cubic, periodic and stoichiometric cells of 180 atoms, with no surface and no hydrogen of their own. A learned potential cooled each from a melt, at 30 K/ps from 1,900 to 700 K, at no pressure. Most compositions were cooled more slowly, but those like this one then tend to crystallise. 5 more of this film's cells were dropped for beginning to crystallise. r²SCAN relaxed the cells to zero pressure, though a cube keeps a shear stress of about 1 GPa, and aged them: it put a vacancy (neutral, and +2) or a proton at each O, or a hydride beside each metal atom, relaxed, undid that and relaxed again, and kept any form that was over 0.04 eV lower with no O–O or metal–metal bond. A wider search can still find lower ones. A sputtered or ALD film isn't made so, and its structure may differ.", "known_errors": "At 34 sites r²SCAN's search was repeated with twice the effort and another seed. Of their 50 lowest barriers, 37 stayed within 0.05 eV. The rest moved by a median of 24%, and three several-fold, mostly as the defect began in another form. At the full cutoff and with opposite finite differences, 12 hops' r²SCAN prefactors moved by 0.08 of a decade (root mean square; 20%), but the harmonic approximation itself wasn't tested. Converged again in cells eight times as large, in r²SCAN at the lower cutoff, 61 barriers moved by 0.10 eV (root mean square; 12% of their mean), and most where the defect rearranges the film widely. Nine more had saddles whose filled level lay over r²SCAN's conduction edge or within 0.3 eV of it, and at least four of those ionised. Even with their electrons kept at the defect, the nine fell by 25% on average (17% in HSE06 at those structures), and two by over 75%. At the same structures, 31 r²SCAN barriers differed in VASP by 0.05 eV (root mean square; 6%). Against the RPA at the same structures, 36 barriers of defects with H were on average 12% lower in r²SCAN, and 7 to 8% in HSE06 and DD-PBE0, while HISS's scattered by 12%. For 24 of bare vacancies, the root mean square difference was 5% in HSE06 and DD-PBE0, 10% in r²SCAN and 14% in HISS. ", "lab_check": "We found no measurement of single hops in a film, or of H⁻'s, so only H⁺'s long-range diffusion was tested. For H⁺ in crystalline In₂O₃, HSE06's diffusivity at 450 °C was 6 times the measured one, within our bar of 30 times, but its activation energy was 44% (0.21 eV) too high, which misses our bar of 25%. In amorphous InGaZnO₄, HSE06's diffusivity (a geometric mean of eight cells) was off from four measured ones by a factor of 12 (from the logarithms' root mean square), within the bar of 30, being about 12 times too low at 100 °C and 19 times too high at 400. Its activation energy was 54% (0.44 eV) over the slope through those four, which misses the bar of 25%, and the other methods' were 46 to 68% over. The search was widened after the first comparison, in which HSE06 had a factor of 14 and 61%. The four are from one study, by way of a later paper's figure, of films rich in H whose ratio we took to be 1:1:1, and don't lie on one line: deuterium's slope up to 200 °C is 0.89 eV, and H's from 300 °C is 1.29. In crystalline ZnO, where we set no bar as measured slopes disagree, HSE06's diffusivity at 300 °C was about 85 times two measured ones, which traps may lower. Models of films' anneals and transistors' drift that were built on like calculations have missed their tests against measurements.", "cell": {"atoms": "In72 O108", "side_Å": 13.44, "film's_density_g/cm³": 6.77}, "site": "cell 4, site 148, an O that was chosen at random, apart from its cell's others", "charges": [{"charge": "+1", "start": {"hydrogen_is": "a hydroxyl", "hydrogen": [{"nearest_O_Å": 0.97, "next_O_Å": 2.4, "between_those_O_Å": 2.97, "nearest_O's_metals": "In at 2.18 Å (6 O), In at 2.18 Å (5 O), In at 2.57 Å (6 O)", "Bader_charge_e": 0.58}]}, "search": "15 relaxations at neighbouring places, 35 NEBs and 42 saddles", "hops": [{"hop": "the proton moves to another O", "saddles_on_the_way": 1, "H_moves_Å": [1.02], "film's_change": {"furthest_move": "O by 1.23 Å", "move_over_0.5_Å": "2 O", "bonds_broken": "4 In–O", "bonds_made": "2 In–O"}, "saddle": {"its_unstable_mode_moves_most": "H", "hydrogen": [{"nearest_O_Å": 1.225, "next_O_Å": 1.27, "between_those_O_Å": 2.49, "nearest_O's_metals": "In at 2.14 Å (5 O), In at 2.15 Å (6 O), In at 2.47 Å (6 O)", "Bader_charge_e": 0.62}], "atoms_within_3.5_Å_of_the_moving_H_xyz": "H 0.00 0.00 0.00; O -0.32 0.82 0.85; O 0.37 -0.84 -0.88; O -0.37 1.50 -2.12; O 2.58 0.59 0.06; In -0.78 2.55 -0.33; In 2.25 -1.48 -0.12; O 1.35 -1.64 1.73; In -1.80 0.04 2.19; In -1.07 -2.27 -1.54; In 1.06 0.18 -2.77; In 1.82 1.85 1.52; O -2.61 -0.66 -1.58", "imaginary_wavenumber_cm⁻¹": 1034}, "end": {"hydrogen_is": "a hydroxyl", "hydrogen": [{"nearest_O_Å": 0.992, "next_O_Å": 1.88, "between_those_O_Å": 2.87, "nearest_O's_metals": "In at 2.16 Å (5 O), In at 2.17 Å (6 O), In at 2.30 Å (6 O)", "Bader_charge_e": 0.62}]}, "end_over_the_start_eV": {"r²SCAN": 0.07, "HSE06": 0.2, "DD-PBE0": 0.19, "HISS": 0.38, "HSE06, relaxed": 0.21}, "barrier_eV": {"r²SCAN": 0.33, "HSE06": 0.51, "DD-PBE0": 0.51, "HISS": 0.79, "HSE06, relaxed": 0.52}, "barrier's_range_across_methods": {"eV": 0.45, "percent_of_their_mean": 85}, "zero-point_change_eV": -0.17, "rates": {"100 °C": {"prefactor_THz": 1300.0, "log10_of_the_rate_per_second": {"r²SCAN": 10.6, "HSE06": 8.2, "DD-PBE0": 8.3, "HISS": 4.5, "HSE06, relaxed": 8.1}, "range_in_decades": 6.1, "H's_rate_over_D's": 2.8}, "250 °C": {"prefactor_THz": 360.0, "log10_of_the_rate_per_second": {"r²SCAN": 11.3, "HSE06": 9.6, "DD-PBE0": 9.7, "HISS": 7.0, "HSE06, relaxed": 9.6}, "range_in_decades": 4.3, "H's_rate_over_D's": 2.4}, "400 °C": {"prefactor_THz": 190.0, "log10_of_the_rate_per_second": {"r²SCAN": 11.8, "HSE06": 10.4, "DD-PBE0": 10.5, "HISS": 8.4, "HSE06, relaxed": 10.4}, "range_in_decades": 3.4, "H's_rate_over_D's": 2.1}}}, {"hop": "the proton moves to another O", "saddles_on_the_way": 2, "H_moves_Å": [3.09], "film's_change": {"furthest_move": "O by 0.67 Å", "move_over_0.5_Å": "1 O", "bonds_broken": "2 In–O"}, "saddle": {"its_unstable_mode_moves_most": "H", "hydrogen": [{"nearest_O_Å": 1.211, "next_O_Å": 1.25, "between_those_O_Å": 2.41, "nearest_O's_metals": "In at 2.10 Å (5 O), In at 2.20 Å (6 O), In at 2.28 Å (6 O)", "Bader_charge_e": 0.6}], "atoms_within_3.5_Å_of_the_moving_H_xyz": "H 0.00 0.00 0.00; O 0.67 0.76 0.66; O -0.23 -0.88 -0.86; In 2.12 -0.35 -0.70; In 1.00 -0.39 2.39; In -0.47 0.32 -2.56; O -0.41 -1.84 1.84; O 1.37 1.27 -1.93; In -1.58 -2.18 0.12; In 0.58 2.66 -0.46; O -1.53 2.04 -1.09; O -3.00 -0.45 0.69; O 2.64 -1.36 1.19; O -0.71 0.55 3.38", "imaginary_wavenumber_cm⁻¹": 935}, "end": {"hydrogen_is": "a hydroxyl", "hydrogen": [{"nearest_O_Å": 0.984, "next_O_Å": 1.91, "between_those_O_Å": 2.69, "nearest_O's_metals": "In at 2.15 Å (5 O), In at 2.25 Å (6 O), In at 2.41 Å (6 O)", "Bader_charge_e": 0.6}]}, "end_over_the_start_eV": {"r²SCAN": 0.38, "HSE06": 0.43, "DD-PBE0": 0.43, "HISS": 0.51, "HSE06, relaxed": 0.46}, "barrier_eV": {"r²SCAN": 0.56, "HSE06": 0.61, "DD-PBE0": 0.61, "HISS": 0.72, "HSE06, relaxed": 0.63}, "barrier's_range_across_methods": {"eV": 0.16, "percent_of_their_mean": 26}, "zero-point_change_eV": -0.12, "other_saddles_that_slow_it": [{"over_r²SCAN's_highest_eV": {"r²SCAN": -0.07, "HSE06": -0.17, "DD-PBE0": -0.17, "HISS": -0.31}, "imaginary_wavenumber_cm⁻¹": 279, "zero-point_change_eV": 0.0, "prefactor_THz": {"100 °C": 1.5, "250 °C": 1.5, "400 °C": 1.5}}], "rates": {"100 °C": {"prefactor_THz": 97.0, "log10_of_the_rate_per_second": {"r²SCAN": 5.5, "HSE06": 5.6, "DD-PBE0": 5.6, "HISS": 4.2, "HSE06, relaxed": 5.4}, "range_in_decades": 1.4, "H's_rate_over_D's": 1.6}, "250 °C": {"prefactor_THz": 30.0, "log10_of_the_rate_per_second": {"r²SCAN": 7.4, "HSE06": 7.4, "DD-PBE0": 7.4, "HISS": 6.5, "HSE06, relaxed": 7.3}, "range_in_decades": 0.9, "H's_rate_over_D's": 1.6}, "400 °C": {"prefactor_THz": 16.0, "log10_of_the_rate_per_second": {"r²SCAN": 8.4, "HSE06": 8.4, "DD-PBE0": 8.4, "HISS": 7.8, "HSE06, relaxed": 8.3}, "range_in_decades": 0.7, "H's_rate_over_D's": 1.5}}, "notes": ["Its rates, and H's over D's (in r²SCAN), count the other saddle given too, while the barrier and the prefactor beside them are those of r²SCAN's highest alone. A height over it is from single points at both saddles, as the search left them, with spin tested only at a narrow gap. Relaxed HSE06 takes HSE06's."]}, {"hop": "the proton moves to another O", "saddles_on_the_way": 1, "H_moves_Å": [2.0], "film's_change": {"furthest_move": "O by 0.64 Å", "move_over_0.5_Å": "1 O", "bonds_broken": "1 In–O", "bonds_made": "2 In–O"}, "saddle": {"its_unstable_mode_moves_most": "O", "hydrogen": [{"nearest_O_Å": 1.141, "next_O_Å": 1.36, "between_those_O_Å": 2.49, "nearest_O's_metals": "In at 2.18 Å (6 O), In at 2.22 Å (6 O), In at 2.36 Å (6 O)", "Bader_charge_e": 0.61}], "moving_O's_metals": "In at 2.04 Å (5 O), In at 2.08 Å (6 O)", "atoms_within_3.5_Å_of_the_moving_O_xyz": "O 0.00 0.00 0.00; H -0.67 -0.64 -0.99; In -0.99 -0.62 1.68; In 0.08 1.87 -0.91; O -1.29 -1.19 -1.77; O 0.62 0.83 -2.68; O -2.00 1.53 -1.50; O -2.86 -1.07 0.78; O 2.03 -2.11 1.27; In 2.88 1.37 0.94; O 0.23 -0.17 3.33; O 3.34 0.14 -0.62; O 1.92 2.82 -0.34; O -2.34 1.17 2.25", "imaginary_wavenumber_cm⁻¹": 483}, "end": {"hydrogen_is": "a hydroxyl", "hydrogen": [{"nearest_O_Å": 0.973, "next_O_Å": 2.33, "between_those_O_Å": 2.86, "nearest_O's_metals": "In at 2.24 Å (6 O), In at 2.25 Å (6 O), In at 2.45 Å (6 O)", "Bader_charge_e": 0.58}]}, "end_over_the_start_eV": {"r²SCAN": 0.51, "HSE06": 0.5, "DD-PBE0": 0.5, "HISS": 0.53, "HSE06, relaxed": 0.49}, "barrier_eV": {"r²SCAN": 0.75, "HSE06": 0.7, "DD-PBE0": 0.7, "HISS": 0.74, "HSE06, relaxed": 0.68}, "barrier's_range_across_methods": {"eV": 0.06, "percent_of_their_mean": 9}, "zero-point_change_eV": -0.08, "rates": {"100 °C": {"prefactor_THz": 11.0, "log10_of_the_rate_per_second": {"r²SCAN": 2.9, "HSE06": 3.6, "DD-PBE0": 3.5, "HISS": 3.1, "HSE06, relaxed": 3.8}, "range_in_decades": 0.9, "H's_rate_over_D's": 3.1}, "250 °C": {"prefactor_THz": 4.1, "log10_of_the_rate_per_second": {"r²SCAN": 5.4, "HSE06": 5.9, "DD-PBE0": 5.8, "HISS": 5.5, "HSE06, relaxed": 6.0}, "range_in_decades": 0.6, "H's_rate_over_D's": 2.3}, "400 °C": {"prefactor_THz": 2.4, "log10_of_the_rate_per_second": {"r²SCAN": 6.8, "HSE06": 7.2, "DD-PBE0": 7.1, "HISS": 6.9, "HSE06, relaxed": 7.3}, "range_in_decades": 0.5, "H's_rate_over_D's": 2.0}}}]}, {"charge": "−1", "start": {"hydrogen_is": "H on metal", "hydrogen": [{"nearest_O_Å": 2.361, "its_metals": "In at 1.84 Å (6 O), In at 2.02 Å (6 O), In at 2.18 Å (5 O)", "Bader_charge_e": -0.47}]}, "search": "22 relaxations at neighbouring places, 11 NEBs and 19 saddles", "ionising": "It can give electrons to the conduction band, as it becomes a hydroxyl. In r²SCAN the lowest such way found has its top 0.81 eV over the start. That is only an upper bound, and has no rate, since the band lies well over its true edge at this k-point.", "hops": "None with a converged saddle and its electrons trapped all the way was found within about 2.5 eV, which doesn't show that there is none."}], "note_on_the_runs": "A run of rough relaxations has up to four, with the time of all and the steps of the longest.", "run_times": ["rough r²SCAN relaxations of a search, in our DFT code, 10 runs (181 atoms): 181 to 733 s each on 8 vCPUs (AMD EPYC).", "rough r²SCAN bands, with their saddles and descents, in our DFT code, 46 runs (181 atoms): 213 to 3,589 s each on 8 vCPUs (AMD EPYC, Intel Xeon).", "r²SCAN saddle search and single point, in our DFT code, 4 runs (181 atoms): 356 to 622 s each on 8 vCPUs (AMD EPYC, Intel Xeon).", "single points in HSE06, DD-PBE0, HISS, with the search for lower states, in our DFT code, 6 runs (181 atoms): 39 to 52 s each on one H200.", "HSE06 saddle search and single point, in our DFT code, 3 runs (181 atoms): 35 to 41 s each on one H200.", "r²SCAN relaxation and single point, in our DFT code, 3 runs (181 atoms): 278 to 330 s each on 8 vCPUs (AMD EPYC).", "HSE06 relaxation and single point, in our DFT code, 3 runs (181 atoms): 21 to 35 s each on one H200.", "the whole cell's rough r²SCAN force constants, by finite differences, in our DFT code, 4 runs (181 atoms): 239 to 284 s each on one H200.", "the whole cell's rough r²SCAN force constants, by finite differences, in our DFT code (181 atoms): 258 s on one H100.", "single points in r²SCAN, HSE06, DD-PBE0, HISS, with the search for lower states, in our DFT code, 2 runs (181 atoms): 43 to 63 s each on one H100."]}